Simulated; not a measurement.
{"formula": "Y7Ir2Bi2", "space_group": "Imm2", "property": "Mössbauer parameters", "of": {"nucleus": "193Ir"}, "method": {"name": "r²SCAN", "program": "dft", "known_error": "These runs use the DFT code's usual PAW data, as the ground state did."}, "notes": ["The hyperfine field rests on the calculated magnetic order, leaves out its orbital and dipolar parts, which can be as large, and isn't given as a value. It has hardly been tested at this nucleus, and may be several times off.", "Spin–orbit coupling is left out, which can move the gradients at and beside Ir and Bi. In our tests it moved some heavy elements' by next to nothing, and Bi's in Bi₂Se₃ by over half.", "The gradients are those of the magnetic state, whose order, uneven filling of the orbitals or slight distortion can give a site a gradient or an asymmetry that the structure's symmetry forbids.", "Where the asymmetry is near 1, the signs and Vzz's axis say little.", "The remaining notes are on the crystal's structure and ground state.", "r²SCAN can give a metal moments that are too large, or that the real one lacks, and can choose the wrong order."], "structure": {"cell": {"a": 4.036, "b": 15.979, "c": 9.439}, "sites": [["Y", "2a", 0, 0, 0], ["Y", "4d", 0, 0.1286, 0.411], ["Y", "4d", 0, 0.3125, 0.6212], ["Y", "4d", 0, 0.3532, 0.2611], ["Ir", "4d", 0, 0.2416, 0.9248], ["Bi", "2a", 0, 0, 0.6652], ["Bi", "2b", 0, 0.5, 0.7543]], "relaxed_in": "r²SCAN", "starting_structure": "a calculated one from the Alexandria database"}, "values": {"sites": {"Ir": {"isomer_shift_mm_per_s": 2.23, "quadrupole_splitting_mm_per_s": -4.1, "Vzz_1e21_V_per_m2": -23.4, "asymmetry": 0.94, "Vzz_axis": "at 86° to its shortest bond (to Y)", "contact_hyperfine_field_T": null}}}, "ground_state": {"method": "r²SCAN", "program": "dft", "energy_above_hull_meV_per_atom": 78, "magnetic_order": "ferromagnetic"}, "notes_on_the_results": {"notes": ["The parameters are for atoms at rest. Velocities are for the γ ray of 73 keV. The splitting has the sign of eQVzz, for the ground level's tabulated quadrupole moment Q of +751 mb (Stone, IAEA, INDC(NDS)-0833, 2021).", "At Ir the calculation gives a contact hyperfine field of +7.9 T, counted as positive along the crystal's net spin moment.", "By Löwdin's projections in the DFT code, Ir's d orbitals hold 8.14 electrons, and dxy + dx²−y² − (dxz + dyz)/2 − dz² is −0.01, with z along the axis of Vzz. These counts move charge from anions to cations, so they compare only between sites with like neighbours, and to about 0.03 electron. A positive imbalance makes Vzz more positive, but uneven p orbitals, which aren't counted, often outweigh it.", "The isomer shift is against Ir metal, from the density at the nucleus by a straight line that is fitted to the measured shifts of 7 sites. So few sites make the known error itself unsure, and five of them are complex ions, which we calculated in salts of our own choice."]}, "run_times": {"this_property": ["r²SCAN single point with electric field gradients (11 atoms, 640 k-points, spin-polarised): 1.7 min on 16 vCPUs (Intel Xeon).", "r²SCAN single point with electric field gradients on a coarser k-mesh as a check (11 atoms, 288 k-points, spin-polarised): 12 min on 4 vCPUs (Intel Xeon).", "r²SCAN single point (11 atoms, 576 k-points, spin-polarised): 1.7 min on 16 vCPUs (AMD EPYC).", "Together these used 1.7 vCPU-hours."]}}